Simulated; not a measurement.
{"series": "Zn on the Al site of amorphous Al₂O₃ in a stack of amorphous Al₂O₃ on amorphous InGa₃Zn₂O₈, by its depth at interface 2, amorphous InGa₃Zn₂O₈ over amorphous Al₂O₃", "what_changes": "its depth, and with it the local bonds and strain, and the potential of any built-in field, which in a glass is an accident of this small cell", "about": "These values are gathered from the members' own records, and the series may have further members that aren't given here. A pair of members is compared in the methods that have both. The methods disagree on it if two put it in opposite orders, each by more than any stated margin, and it's otherwise too close to tell if one is within that margin. Signs are counted likewise. A percentage is null where the mean size is within the margin. Agreement between methods doesn't show that they're right.", "quantities": [{"quantity": "the level 0/−1, in eV over the valence edge of amorphous InGa₃Zn₂O₈", "methods_and_checks": ["Plane-wave PAW DFT, with waves that fade out about a cutoff of 510 eV and end at 561, the one k-point (¼, ¼, ¼) and 0.01 eV of Gaussian smearing. The meta-GGA r²SCAN and the screened hybrid HSE06 each relaxed all the atoms, at a fixed lattice. Each cell is a periodic stack of 200 to 350 atoms or so, and a charge's images are corrected for in a model of layered dielectrics. Each charge has the lowest form that a search found near that site with the charge kept at the defect. Where a level lies outside the stack's gap, one of its charges is only metastable, and may lie several eV over a form that gives its carrier to the bands. A layer's band edges are calculated apart, in the same functional on a k-mesh, and lined up by the potential at its inner atoms. They are the bulk material's, and lack a thin layer's confinement, though a monolayer's are those of the lone sheet. A crystal's have r²SCAN's shift from spin–orbit coupling, which nothing else has, and a glass's lie in the tails of its bands. Against 10 measured levels of dangling bonds at Si and SiC under SiO₂, HSE06 was 0.58 eV off on average (28% of the gap). That failed our check, as it did no better between like cases than predicting no change. On Si its +1/0 levels were on average 0.31 eV too low (28%), and its 0/−1 levels 0.13 eV too high (12%). On SiC those of a C adatom over a second-layer C, which may not be the measured centre, were 2.01 eV too high (62%). Against 46 measured levels of main-group defects in bulk crystals, placed in the middle of such stacks' channels, HSE06 gave a value for 43, and was 0.13 eV off on average (7% of the gap). That missed our marks, but beat predicting no change between like cases. Against 24 measured levels of transition metals placed likewise, HSE06 was 0.18 eV off on average (13% of the gap). That passed our check. Against 9 measured levels in insulators, which are less surely assigned, HSE06 gave a value for 7, and was 0.54 eV off on average (8% of the insulator's calculated gap), mostly too low. That missed our marks, but beat predicting no change between like cases. Against 36 measured valence offsets at insulators, HSE06 was 0.73 eV off on average (36% of their size), mostly too low. That missed our marks, but beat predicting no change between like cases. HSE06's isotropic hyperfine couplings were a median of 22% from 9 measured ones. That missed our marks, but beat predicting no change between like cases."], "members": [{"member": "4.8 Å into the amorphous Al₂O₃ from interface 2, amorphous InGa₃Zn₂O₈ over amorphous Al₂O₃ (at Al161, which was bonded to five O)", "note": "r²SCAN has charge 0 lowest in part or all of the gap, and no HSE06 run of it stayed at the defect. So the other functionals' lowest held charges may not be the stable ones.", "r²SCAN": 0.53}, {"member": "2.0 Å into the amorphous Al₂O₃ from interface 2, amorphous InGa₃Zn₂O₈ over amorphous Al₂O₃ (at Al160, which was bonded to four O)", "note": "In HSE06 these two charges are never the lowest together. In HSE06's charge +1 the stack's own anions have bonded to each other (O73–O135), which takes two holes. A level that makes such a bond may be the stack's own, and the search reaches it beside only some defects. In a cell of twice the area, charge +1 relaxed to other bonds, which is part of its change there.", "HSE06": 1.54, "HISS": 2.1, "TASK": 0.53, "r²SCAN": 0.72}, {"member": "1.3 Å into the amorphous Al₂O₃ from interface 2, amorphous InGa₃Zn₂O₈ over amorphous Al₂O₃ (at Al170, which was bonded to four O)", "note": "In HSE06's charge +1 the stack's own anions have bonded to each other (O212–O269), which takes two holes. A level that makes such a bond may be the stack's own, and the search reaches it beside only some defects.", "HSE06": 1.0, "TASK": 0.19, "r²SCAN": 0.34}, {"member": "0.2 Å into the amorphous Al₂O₃ from interface 2, amorphous InGa₃Zn₂O₈ over amorphous Al₂O₃ (at Al181, which was bonded to four O)", "note": "In HSE06 these two charges are never the lowest together. In HSE06's charge +1 the stack's own anions have bonded to each other (O208–O236), which takes two holes. A level that makes such a bond may be the stack's own, and the search reaches it beside only some defects.", "HSE06": 1.38, "HISS": 1.83, "TASK": 0.52, "r²SCAN": 0.64}], "agreement": {"margin": 0.05, "HSE06 against r²SCAN": {"on_each_member's_sign": {"agree": 3, "disagree": 0}, "on_each_pair's_order": {"agree": 3, "disagree": 0}, "mean_difference": 0.74, "mean_absolute_difference_as_percent_of_the_mean_size": 130.6, "mean_absolute_difference_in_changes_between_members_as_percent_of_their_mean_size": 42.1}, "TASK against r²SCAN": {"on_each_member's_sign": {"agree": 3, "disagree": 0}, "on_each_pair's_order": {"agree": 2, "disagree": 0, "too_close_to_tell": 1}, "mean_difference": -0.153, "mean_absolute_difference_as_percent_of_the_mean_size": 27.1, "mean_absolute_difference_in_changes_between_members_as_percent_of_their_mean_size": 18.4}, "HISS against r²SCAN": {"on_each_member's_sign": {"agree": 2, "disagree": 0}, "on_each_pair's_order": {"agree": 1, "disagree": 0}, "mean_difference": 1.29, "mean_absolute_difference_as_percent_of_the_mean_size": 189.0, "mean_absolute_difference_in_changes_between_members_as_percent_of_their_mean_size": 237.5}}}, {"quantity": "the formation energy of charge −1, in eV, with atoms exchanged with their elements and the Fermi level at the valence edge of amorphous InGa₃Zn₂O₈", "methods_and_checks": ["Plane-wave PAW DFT, with waves that fade out about a cutoff of 510 eV and end at 561, the one k-point (¼, ¼, ¼) and 0.01 eV of Gaussian smearing. The meta-GGA r²SCAN and the screened hybrid HSE06 each relaxed all the atoms, at a fixed lattice. Each cell is a periodic stack of 200 to 350 atoms or so, and a charge's images are corrected for in a model of layered dielectrics. Each charge has the lowest form that a search found near that site with the charge kept at the defect. Where a level lies outside the stack's gap, one of its charges is only metastable, and may lie several eV over a form that gives its carrier to the bands. A layer's band edges are calculated apart, in the same functional on a k-mesh, and lined up by the potential at its inner atoms. They are the bulk material's, and lack a thin layer's confinement, though a monolayer's are those of the lone sheet. A crystal's have r²SCAN's shift from spin–orbit coupling, which nothing else has, and a glass's lie in the tails of its bands. Against 10 measured levels of dangling bonds at Si and SiC under SiO₂, HSE06 was 0.58 eV off on average (28% of the gap). That failed our check, as it did no better between like cases than predicting no change. On Si its +1/0 levels were on average 0.31 eV too low (28%), and its 0/−1 levels 0.13 eV too high (12%). On SiC those of a C adatom over a second-layer C, which may not be the measured centre, were 2.01 eV too high (62%). Against 46 measured levels of main-group defects in bulk crystals, placed in the middle of such stacks' channels, HSE06 gave a value for 43, and was 0.13 eV off on average (7% of the gap). That missed our marks, but beat predicting no change between like cases. Against 24 measured levels of transition metals placed likewise, HSE06 was 0.18 eV off on average (13% of the gap). That passed our check. Against 9 measured levels in insulators, which are less surely assigned, HSE06 gave a value for 7, and was 0.54 eV off on average (8% of the insulator's calculated gap), mostly too low. That missed our marks, but beat predicting no change between like cases. Against 36 measured valence offsets at insulators, HSE06 was 0.73 eV off on average (36% of their size), mostly too low. That missed our marks, but beat predicting no change between like cases. HSE06's isotropic hyperfine couplings were a median of 22% from 9 measured ones. That missed our marks, but beat predicting no change between like cases."], "members": [{"member": "4.8 Å into the amorphous Al₂O₃ from interface 2, amorphous InGa₃Zn₂O₈ over amorphous Al₂O₃ (at Al161, which was bonded to five O)", "note": "r²SCAN has charge 0 lowest in part or all of the gap, and no HSE06 run of it stayed at the defect. So the other functionals' lowest held charges may not be the stable ones.", "HSE06": 6.83, "HISS": 7.56, "r²SCAN": 6.05}, {"member": "2.0 Å into the amorphous Al₂O₃ from interface 2, amorphous InGa₃Zn₂O₈ over amorphous Al₂O₃ (at Al160, which was bonded to four O)", "note": "In HSE06's charge +1 the stack's own anions have bonded to each other (O73–O135), which takes two holes. A level that makes such a bond may be the stack's own, and the search reaches it beside only some defects. In a cell of twice the area, charge +1 relaxed to other bonds, which is part of its change there.", "HSE06": 7.02, "HISS": 7.8, "r²SCAN": 6.19}, {"member": "1.3 Å into the amorphous Al₂O₃ from interface 2, amorphous InGa₃Zn₂O₈ over amorphous Al₂O₃ (at Al170, which was bonded to four O)", "note": "In HSE06's charge +1 the stack's own anions have bonded to each other (O212–O269), which takes two holes. A level that makes such a bond may be the stack's own, and the search reaches it beside only some defects.", "HSE06": 7.14, "HISS": 7.94, "r²SCAN": 6.3}, {"member": "0.2 Å into the amorphous Al₂O₃ from interface 2, amorphous InGa₃Zn₂O₈ over amorphous Al₂O₃ (at Al181, which was bonded to four O)", "note": "In HSE06's charge +1 the stack's own anions have bonded to each other (O208–O236), which takes two holes. A level that makes such a bond may be the stack's own, and the search reaches it beside only some defects.", "HSE06": 7.0, "HISS": 7.79, "r²SCAN": 6.2}], "agreement": {"margin": 0.05, "all methods": {"on_each_member's_sign": {"agree": 4, "disagree": 0}, "on_each_pair's_order": {"agree": 5, "disagree": 0, "too_close_to_tell": 1}}, "HISS against HSE06": {"on_each_member's_sign": {"agree": 4, "disagree": 0}, "on_each_pair's_order": {"agree": 5, "disagree": 0, "too_close_to_tell": 1}, "mean_difference": 0.775, "mean_absolute_difference_as_percent_of_the_mean_size": 11.1, "mean_absolute_difference_in_changes_between_members_as_percent_of_their_mean_size": 23.2}, "r²SCAN against HSE06": {"on_each_member's_sign": {"agree": 4, "disagree": 0}, "on_each_pair's_order": {"agree": 5, "disagree": 0, "too_close_to_tell": 1}, "mean_difference": -0.812, "mean_absolute_difference_as_percent_of_the_mean_size": 11.6, "mean_absolute_difference_in_changes_between_members_as_percent_of_their_mean_size": 22.1}}}, {"quantity": "the level +1/0, in eV over the valence edge of amorphous InGa₃Zn₂O₈", "methods_and_checks": ["Plane-wave PAW DFT, with waves that fade out about a cutoff of 510 eV and end at 561, the one k-point (¼, ¼, ¼) and 0.01 eV of Gaussian smearing. The meta-GGA r²SCAN and the screened hybrid HSE06 each relaxed all the atoms, at a fixed lattice. Each cell is a periodic stack of 200 to 350 atoms or so, and a charge's images are corrected for in a model of layered dielectrics. Each charge has the lowest form that a search found near that site with the charge kept at the defect. Where a level lies outside the stack's gap, one of its charges is only metastable, and may lie several eV over a form that gives its carrier to the bands. A layer's band edges are calculated apart, in the same functional on a k-mesh, and lined up by the potential at its inner atoms. They are the bulk material's, and lack a thin layer's confinement, though a monolayer's are those of the lone sheet. A crystal's have r²SCAN's shift from spin–orbit coupling, which nothing else has, and a glass's lie in the tails of its bands. Against 10 measured levels of dangling bonds at Si and SiC under SiO₂, HSE06 was 0.58 eV off on average (28% of the gap). That failed our check, as it did no better between like cases than predicting no change. On Si its +1/0 levels were on average 0.31 eV too low (28%), and its 0/−1 levels 0.13 eV too high (12%). On SiC those of a C adatom over a second-layer C, which may not be the measured centre, were 2.01 eV too high (62%). Against 46 measured levels of main-group defects in bulk crystals, placed in the middle of such stacks' channels, HSE06 gave a value for 43, and was 0.13 eV off on average (7% of the gap). That missed our marks, but beat predicting no change between like cases. Against 24 measured levels of transition metals placed likewise, HSE06 was 0.18 eV off on average (13% of the gap). That passed our check. Against 9 measured levels in insulators, which are less surely assigned, HSE06 gave a value for 7, and was 0.54 eV off on average (8% of the insulator's calculated gap), mostly too low. That missed our marks, but beat predicting no change between like cases. Against 36 measured valence offsets at insulators, HSE06 was 0.73 eV off on average (36% of their size), mostly too low. That missed our marks, but beat predicting no change between like cases. HSE06's isotropic hyperfine couplings were a median of 22% from 9 measured ones. That missed our marks, but beat predicting no change between like cases."], "members": [{"member": "2.0 Å into the amorphous Al₂O₃ from interface 2, amorphous InGa₃Zn₂O₈ over amorphous Al₂O₃ (at Al160, which was bonded to four O)", "note": "In HSE06 these two charges are never the lowest together. In HSE06's charge +1 the stack's own anions have bonded to each other (O73–O135), which takes two holes. A level that makes such a bond may be the stack's own, and the search reaches it beside only some defects. In a cell of twice the area, charge +1 relaxed to other bonds, which is part of its change there.", "HSE06": 1.65, "HISS": 2.25, "TASK": 0.22, "r²SCAN": 0.46}, {"member": "1.3 Å into the amorphous Al₂O₃ from interface 2, amorphous InGa₃Zn₂O₈ over amorphous Al₂O₃ (at Al170, which was bonded to four O)", "note": "In HSE06's charge +1 the stack's own anions have bonded to each other (O212–O269), which takes two holes. A level that makes such a bond may be the stack's own, and the search reaches it beside only some defects.", "HSE06": 0.88, "TASK": -0.74}, {"member": "0.2 Å into the amorphous Al₂O₃ from interface 2, amorphous InGa₃Zn₂O₈ over amorphous Al₂O₃ (at Al181, which was bonded to four O)", "note": "In HSE06 these two charges are never the lowest together. In HSE06's charge +1 the stack's own anions have bonded to each other (O208–O236), which takes two holes. A level that makes such a bond may be the stack's own, and the search reaches it beside only some defects.", "HSE06": 1.57, "HISS": 2.16, "TASK": 0.12, "r²SCAN": 0.35}], "agreement": {"margin": 0.05, "TASK against HSE06": {"on_each_member's_sign": {"agree": 2, "disagree": 1}, "on_each_pair's_order": {"agree": 3, "disagree": 0}, "mean_difference": -1.5, "mean_absolute_difference_as_percent_of_the_mean_size": 109.8, "mean_absolute_difference_in_changes_between_members_as_percent_of_their_mean_size": 24.7}, "HISS against HSE06": {"on_each_member's_sign": {"agree": 2, "disagree": 0}, "on_each_pair's_order": {"agree": 1, "disagree": 0}, "mean_difference": 0.595, "mean_absolute_difference_as_percent_of_the_mean_size": 37.0, "mean_absolute_difference_in_changes_between_members_as_percent_of_their_mean_size": 12.5}, "r²SCAN against HSE06": {"on_each_member's_sign": {"agree": 2, "disagree": 0}, "on_each_pair's_order": {"agree": 1, "disagree": 0}, "mean_difference": -1.21, "mean_absolute_difference_as_percent_of_the_mean_size": 74.8, "mean_absolute_difference_in_changes_between_members_as_percent_of_their_mean_size": 37.5}}}, {"quantity": "the level +1/−1, in eV over the valence edge of amorphous InGa₃Zn₂O₈", "methods_and_checks": ["Plane-wave PAW DFT, with waves that fade out about a cutoff of 510 eV and end at 561, the one k-point (¼, ¼, ¼) and 0.01 eV of Gaussian smearing. The meta-GGA r²SCAN and the screened hybrid HSE06 each relaxed all the atoms, at a fixed lattice. Each cell is a periodic stack of 200 to 350 atoms or so, and a charge's images are corrected for in a model of layered dielectrics. Each charge has the lowest form that a search found near that site with the charge kept at the defect. Where a level lies outside the stack's gap, one of its charges is only metastable, and may lie several eV over a form that gives its carrier to the bands. A layer's band edges are calculated apart, in the same functional on a k-mesh, and lined up by the potential at its inner atoms. They are the bulk material's, and lack a thin layer's confinement, though a monolayer's are those of the lone sheet. A crystal's have r²SCAN's shift from spin–orbit coupling, which nothing else has, and a glass's lie in the tails of its bands. Against 10 measured levels of dangling bonds at Si and SiC under SiO₂, HSE06 was 0.58 eV off on average (28% of the gap). That failed our check, as it did no better between like cases than predicting no change. On Si its +1/0 levels were on average 0.31 eV too low (28%), and its 0/−1 levels 0.13 eV too high (12%). On SiC those of a C adatom over a second-layer C, which may not be the measured centre, were 2.01 eV too high (62%). Against 46 measured levels of main-group defects in bulk crystals, placed in the middle of such stacks' channels, HSE06 gave a value for 43, and was 0.13 eV off on average (7% of the gap). That missed our marks, but beat predicting no change between like cases. Against 24 measured levels of transition metals placed likewise, HSE06 was 0.18 eV off on average (13% of the gap). That passed our check. Against 9 measured levels in insulators, which are less surely assigned, HSE06 gave a value for 7, and was 0.54 eV off on average (8% of the insulator's calculated gap), mostly too low. That missed our marks, but beat predicting no change between like cases. Against 36 measured valence offsets at insulators, HSE06 was 0.73 eV off on average (36% of their size), mostly too low. That missed our marks, but beat predicting no change between like cases. HSE06's isotropic hyperfine couplings were a median of 22% from 9 measured ones. That missed our marks, but beat predicting no change between like cases."], "members": [{"member": "2.0 Å into the amorphous Al₂O₃ from interface 2, amorphous InGa₃Zn₂O₈ over amorphous Al₂O₃ (at Al160, which was bonded to four O)", "note": "In HSE06's charge +1 the stack's own anions have bonded to each other (O73–O135), which takes two holes. A level that makes such a bond may be the stack's own, and the search reaches it beside only some defects. In a cell of twice the area, charge +1 relaxed to other bonds, which is part of its change there.", "HSE06": 1.6, "HISS": 2.17, "TASK": 0.38, "r²SCAN": 0.59}, {"member": "0.2 Å into the amorphous Al₂O₃ from interface 2, amorphous InGa₃Zn₂O₈ over amorphous Al₂O₃ (at Al181, which was bonded to four O)", "note": "In HSE06's charge +1 the stack's own anions have bonded to each other (O208–O236), which takes two holes. A level that makes such a bond may be the stack's own, and the search reaches it beside only some defects.", "HSE06": 1.47, "HISS": 2.0, "TASK": 0.32, "r²SCAN": 0.49}], "agreement": {"margin": 0.05, "HISS against HSE06": {"on_each_member's_sign": {"agree": 2, "disagree": 0}, "on_each_pair's_order": {"agree": 1, "disagree": 0}, "mean_difference": 0.55, "mean_absolute_difference_as_percent_of_the_mean_size": 35.8, "mean_absolute_difference_in_changes_between_members_as_percent_of_their_mean_size": 30.8}, "TASK against HSE06": {"on_each_member's_sign": {"agree": 2, "disagree": 0}, "on_each_pair's_order": {"agree": 1, "disagree": 0}, "mean_difference": -1.19, "mean_absolute_difference_as_percent_of_the_mean_size": 77.2, "mean_absolute_difference_in_changes_between_members_as_percent_of_their_mean_size": 53.8}, "r²SCAN against HSE06": {"on_each_member's_sign": {"agree": 2, "disagree": 0}, "on_each_pair's_order": {"agree": 1, "disagree": 0}, "mean_difference": -0.995, "mean_absolute_difference_as_percent_of_the_mean_size": 64.8, "mean_absolute_difference_in_changes_between_members_as_percent_of_their_mean_size": 23.1}}}, {"quantity": "the formation energy of charge +1, in eV, with atoms exchanged with their elements and the Fermi level at the valence edge of amorphous InGa₃Zn₂O₈", "methods_and_checks": ["Plane-wave PAW DFT, with waves that fade out about a cutoff of 510 eV and end at 561, the one k-point (¼, ¼, ¼) and 0.01 eV of Gaussian smearing. The meta-GGA r²SCAN and the screened hybrid HSE06 each relaxed all the atoms, at a fixed lattice. Each cell is a periodic stack of 200 to 350 atoms or so, and a charge's images are corrected for in a model of layered dielectrics. Each charge has the lowest form that a search found near that site with the charge kept at the defect. Where a level lies outside the stack's gap, one of its charges is only metastable, and may lie several eV over a form that gives its carrier to the bands. A layer's band edges are calculated apart, in the same functional on a k-mesh, and lined up by the potential at its inner atoms. They are the bulk material's, and lack a thin layer's confinement, though a monolayer's are those of the lone sheet. A crystal's have r²SCAN's shift from spin–orbit coupling, which nothing else has, and a glass's lie in the tails of its bands. Against 10 measured levels of dangling bonds at Si and SiC under SiO₂, HSE06 was 0.58 eV off on average (28% of the gap). That failed our check, as it did no better between like cases than predicting no change. On Si its +1/0 levels were on average 0.31 eV too low (28%), and its 0/−1 levels 0.13 eV too high (12%). On SiC those of a C adatom over a second-layer C, which may not be the measured centre, were 2.01 eV too high (62%). Against 46 measured levels of main-group defects in bulk crystals, placed in the middle of such stacks' channels, HSE06 gave a value for 43, and was 0.13 eV off on average (7% of the gap). That missed our marks, but beat predicting no change between like cases. Against 24 measured levels of transition metals placed likewise, HSE06 was 0.18 eV off on average (13% of the gap). That passed our check. Against 9 measured levels in insulators, which are less surely assigned, HSE06 gave a value for 7, and was 0.54 eV off on average (8% of the insulator's calculated gap), mostly too low. That missed our marks, but beat predicting no change between like cases. Against 36 measured valence offsets at insulators, HSE06 was 0.73 eV off on average (36% of their size), mostly too low. That missed our marks, but beat predicting no change between like cases. HSE06's isotropic hyperfine couplings were a median of 22% from 9 measured ones. That missed our marks, but beat predicting no change between like cases."], "members": [{"member": "2.0 Å into the amorphous Al₂O₃ from interface 2, amorphous InGa₃Zn₂O₈ over amorphous Al₂O₃ (at Al160, which was bonded to four O)", "note": "In HSE06's charge +1 the stack's own anions have bonded to each other (O73–O135), which takes two holes. A level that makes such a bond may be the stack's own, and the search reaches it beside only some defects. In a cell of twice the area, charge +1 relaxed to other bonds, which is part of its change there.", "HSE06": 3.83, "HISS": 3.45, "r²SCAN": 5.01}, {"member": "1.3 Å into the amorphous Al₂O₃ from interface 2, amorphous InGa₃Zn₂O₈ over amorphous Al₂O₃ (at Al170, which was bonded to four O)", "note": "In HSE06's charge +1 the stack's own anions have bonded to each other (O212–O269), which takes two holes. A level that makes such a bond may be the stack's own, and the search reaches it beside only some defects.", "HSE06": 5.25, "HISS": 4.92}, {"member": "0.2 Å into the amorphous Al₂O₃ from interface 2, amorphous InGa₃Zn₂O₈ over amorphous Al₂O₃ (at Al181, which was bonded to four O)", "note": "In HSE06's charge +1 the stack's own anions have bonded to each other (O208–O236), which takes two holes. A level that makes such a bond may be the stack's own, and the search reaches it beside only some defects.", "HSE06": 4.05, "HISS": 3.79, "r²SCAN": 5.21}], "agreement": {"margin": 0.05, "all methods": {"on_each_member's_sign": {"agree": 3, "disagree": 0}, "on_each_pair's_order": {"agree": 3, "disagree": 0}}, "HISS against HSE06": {"on_each_member's_sign": {"agree": 3, "disagree": 0}, "on_each_pair's_order": {"agree": 3, "disagree": 0}, "mean_difference": -0.323, "mean_absolute_difference_as_percent_of_the_mean_size": 7.4, "mean_absolute_difference_in_changes_between_members_as_percent_of_their_mean_size": 8.5}, "r²SCAN against HSE06": {"on_each_member's_sign": {"agree": 2, "disagree": 0}, "on_each_pair's_order": {"agree": 1, "disagree": 0}, "mean_difference": 1.17, "mean_absolute_difference_as_percent_of_the_mean_size": 29.7, "mean_absolute_difference_in_changes_between_members_as_percent_of_their_mean_size": 9.1}}}, {"quantity": "the formation energy of charge 0, in eV, with atoms exchanged with their elements", "methods_and_checks": ["Plane-wave PAW DFT, with waves that fade out about a cutoff of 510 eV and end at 561, the one k-point (¼, ¼, ¼) and 0.01 eV of Gaussian smearing. The meta-GGA r²SCAN and the screened hybrid HSE06 each relaxed all the atoms, at a fixed lattice. Each cell is a periodic stack of 200 to 350 atoms or so, and a charge's images are corrected for in a model of layered dielectrics. Each charge has the lowest form that a search found near that site with the charge kept at the defect. Where a level lies outside the stack's gap, one of its charges is only metastable, and may lie several eV over a form that gives its carrier to the bands. A layer's band edges are calculated apart, in the same functional on a k-mesh, and lined up by the potential at its inner atoms. They are the bulk material's, and lack a thin layer's confinement, though a monolayer's are those of the lone sheet. A crystal's have r²SCAN's shift from spin–orbit coupling, which nothing else has, and a glass's lie in the tails of its bands. Against 10 measured levels of dangling bonds at Si and SiC under SiO₂, HSE06 was 0.58 eV off on average (28% of the gap). That failed our check, as it did no better between like cases than predicting no change. On Si its +1/0 levels were on average 0.31 eV too low (28%), and its 0/−1 levels 0.13 eV too high (12%). On SiC those of a C adatom over a second-layer C, which may not be the measured centre, were 2.01 eV too high (62%). Against 46 measured levels of main-group defects in bulk crystals, placed in the middle of such stacks' channels, HSE06 gave a value for 43, and was 0.13 eV off on average (7% of the gap). That missed our marks, but beat predicting no change between like cases. Against 24 measured levels of transition metals placed likewise, HSE06 was 0.18 eV off on average (13% of the gap). That passed our check. Against 9 measured levels in insulators, which are less surely assigned, HSE06 gave a value for 7, and was 0.54 eV off on average (8% of the insulator's calculated gap), mostly too low. That missed our marks, but beat predicting no change between like cases. Against 36 measured valence offsets at insulators, HSE06 was 0.73 eV off on average (36% of their size), mostly too low. That missed our marks, but beat predicting no change between like cases. HSE06's isotropic hyperfine couplings were a median of 22% from 9 measured ones. That missed our marks, but beat predicting no change between like cases."], "members": [{"member": "2.0 Å into the amorphous Al₂O₃ from interface 2, amorphous InGa₃Zn₂O₈ over amorphous Al₂O₃ (at Al160, which was bonded to four O)", "note": "In HSE06's charge +1 the stack's own anions have bonded to each other (O73–O135), which takes two holes. A level that makes such a bond may be the stack's own, and the search reaches it beside only some defects. In a cell of twice the area, charge +1 relaxed to other bonds, which is part of its change there.", "HSE06": 5.47, "HISS": 5.7, "r²SCAN": 5.47}, {"member": "1.3 Å into the amorphous Al₂O₃ from interface 2, amorphous InGa₃Zn₂O₈ over amorphous Al₂O₃ (at Al170, which was bonded to four O)", "note": "In HSE06's charge +1 the stack's own anions have bonded to each other (O212–O269), which takes two holes. A level that makes such a bond may be the stack's own, and the search reaches it beside only some defects.", "HSE06": 6.14, "r²SCAN": 5.96}, {"member": "0.2 Å into the amorphous Al₂O₃ from interface 2, amorphous InGa₃Zn₂O₈ over amorphous Al₂O₃ (at Al181, which was bonded to four O)", "note": "In HSE06's charge +1 the stack's own anions have bonded to each other (O208–O236), which takes two holes. A level that makes such a bond may be the stack's own, and the search reaches it beside only some defects.", "HSE06": 5.61, "HISS": 5.96, "r²SCAN": 5.56}], "agreement": {"margin": 0.05, "all methods": {"on_each_member's_sign": {"agree": 3, "disagree": 0}, "on_each_pair's_order": {"agree": 3, "disagree": 0}}, "r²SCAN against HSE06": {"on_each_member's_sign": {"agree": 3, "disagree": 0}, "on_each_pair's_order": {"agree": 3, "disagree": 0}, "mean_difference": -0.0767, "mean_absolute_difference_as_percent_of_the_mean_size": 1.3, "mean_absolute_difference_in_changes_between_members_as_percent_of_their_mean_size": 26.9}, "HISS against HSE06": {"on_each_member's_sign": {"agree": 2, "disagree": 0}, "on_each_pair's_order": {"agree": 1, "disagree": 0}, "mean_difference": 0.29, "mean_absolute_difference_as_percent_of_the_mean_size": 5.2, "mean_absolute_difference_in_changes_between_members_as_percent_of_their_mean_size": 85.7}}}]}